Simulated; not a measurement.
{"formula": "Cs2LaCuCl6", "space_group": "Fm-3m", "property": "relaxed structure and formation energy", "method": {"name": "r²SCAN+rVV10", "program": "dft"}, "notes": ["A learned potential took the relaxation's first steps, and DFT finished it. No distortion of lower symmetry was looked for, except any that an order of spins or orbitals brings, so the crystal may be unstable against one.", "The hull is built from a list of measured and predicted phases of these elements, in the same method. Most of those were relaxed by a learned potential and then loosely by DFT, which in a few left the potential's cell as it was.", "In our tests the cohesive energies of 22 transition metals missed by 0.4 eV per atom on average, and a compound carries its elements' errors in proportion.", "The formation energy is relative to bcc Cs, double hcp La, fcc Cu and Cl₂ molecules.", "Our list of phases has no other structure of this formula, so none was compared.", "The relaxed crystal is itself among the listed phases, one from the Materials Project.", "r²SCAN binds monovalent Cu in halides too weakly against divalent Cu and the metal, by 0.3 to 0.5 eV for each Cu atom in our tests against measurement. So it makes the real CuCl, CuBr and CuI unstable, and halides with less Cu too stable.", "r²SCAN+rVV10 puts Cu's and Ag's filled d levels too high, so such a compound's gap is typically 1 to 2 eV too narrow, and can close."], "values": {"formation_energy_eV_per_atom": -2.194, "energy_above_hull_meV_per_atom": 52, "cohesive_energy_eV_per_atom": 3.97, "band_gap_eV": 2.5, "gap_is_direct": false, "least_direct_gap_eV": 2.51, "density_g_per_cm3": 3.85, "volume_Å3_per_atom": 29.39, "magnetic_order": "none", "dimensions_of_bonding": 3, "is_polar": false, "nearest_neighbours_Å": {"Cu–Cl": 2.51, "La–Cl": 2.76, "Cs–Cl": 3.73}, "neighbours": {"Cs": "12 Cl at 3.73 Å [CsCl₁₂ cuboctahedron]", "La": "6 Cl at 2.76 Å [LaCl₆ octahedron]", "Cu": "6 Cl at 2.51 Å [CuCl₆ octahedron]", "Cl": "1 Cu at 2.51 Å, 1 La at 2.76 Å and 4 Cs at 3.73 Å"}, "lowest_mixture_of_other_formulas": [{"formula": "Cs2LaCl5", "space_group": "Pnma", "share_of_atoms": 0.6, "formation_energy_eV_per_atom": -2.646, "structure_is_from": "the Materials Project"}, {"formula": "CsCu2Cl3", "space_group": "P-1", "share_of_atoms": 0.3, "formation_energy_eV_per_atom": -1.24, "structure_is_by_analogy": true}, {"formula": "LaCl3", "space_group": "P6_3/m", "share_of_atoms": 0.1, "formation_energy_eV_per_atom": -2.871, "structure_is_from": "the Materials Project"}], "energy_above_that_mixture_meV_per_atom": 52}, "structure": {"cell": {"a": 10.554}, "sites": [["Cs", "8c", 0.25, 0.25, 0.25], ["La", "4a", 0, 0, 0], ["Cu", "4b", 0.5, 0.5, 0.5], ["Cl", "24e", 0.2618, 0, 0]], "relaxed_in": "r²SCAN+rVV10", "before_relaxation": {"source": "a calculated one from the Alexandria database", "space_group": "Fm-3m", "cell": {"a": 10.74}, "sites": [["Cs", "8c", 0.25, 0.25, 0.25], ["La", "4a", 0, 0, 0], ["Cu", "4b", 0.5, 0.5, 0.5], ["Cl", "24e", 0.2592, 0, 0]]}}, "notes_on_the_results": {"notes": ["Through its 6 Cl, La shares corners with 6 Cu. Through its 6 Cl, Cu shares corners with 6 La. That count leaves out Cs.", "The CsCu₂Cl₃ in the mixture lies 31 meV per atom below a measured form, which is in space group Cmcm (COD 7246301).", "No moments survive from a start with parallel spins.", "The band gap is indirect, from L to Γ. The least direct gap lies at L."], "on_the_method": {"known_error": "On compounds with a large volume per atom in our tests, it missed measured formation enthalpies by 0.06 eV per atom and volumes by 1.7% on average. Its competing phases and elements may have used any of our builds. Put on one zero, their energies agreed within 0.13 meV per atom in nine of ten, but about one magnetic run in fifty ended in another state."}}, "run_times": {"relaxation_and_ground_state": ["The learned potential PET-MAD, first guess at the structure, which DFT may not use (10 atoms): 14 s on 4 vCPUs (AMD EPYC).", "r²SCAN+rVV10 single point, 2 runs (10 atoms): 9 s (5×5×5 k-mesh) and 12 s (3×3×3 k-mesh, spin-polarised) on 4 vCPUs (Intel Xeon).", "r²SCAN+rVV10 relaxation (10 atoms, 3×3×3 k-mesh, 5 steps): 15 s on 4 vCPUs (Intel Xeon).", "r²SCAN+rVV10 single point with band energies, 2 runs (10 atoms, 3×3×3 k-mesh): 10 s (bands at 5 k-points) and 15 s (bands at 21 k-points) on 4 vCPUs (Intel Xeon).", "Together these used 5.0 vCPU-minutes."]}}